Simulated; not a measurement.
{"formula": "Y4Al2P", "space_group": "C2/m", "property": "electric field gradients and quadrupole couplings", "method": {"name": "r²SCAN", "program": "dft", "known_error": "In our tests on 74 crystals, none a known magnet or with a U, 83 quadrupole couplings lay typically 10% from the measured ones, but small ones can be far off, and in four salts with nearly degenerate d orbitals Fe's Mössbauer splittings were mostly 1.6 to 3 times too large."}, "notes": ["The gradients are for atoms at rest. Vzz is the tensor's principal value of largest size. A coupling is the size of eQVzz/h, for the isotope's tabulated quadrupole moment Q (Stone, IAEA, INDC(NDS)-0833, 2021). A site's number counts its element's sites in the structure's order.", "The gradients are those of the magnetic state, whose order, uneven filling of the orbitals or slight distortion can give a site a gradient or an asymmetry that the structure's symmetry forbids. Where it makes a site's atoms differ, the largest is given. An NQR line leaves out the hyperfine field of that order, which would split it."], "caution": "Some of these results are doubtful; see the notes after them.", "values": {"sites": {"Y1": {"Vzz_1e21_V_per_m2": -6.26, "asymmetry": 0.05}, "Y2": {"Vzz_1e21_V_per_m2": 5.39, "asymmetry": 0.2}, "Al": {"Vzz_1e21_V_per_m2": -0.91, "asymmetry": 0.57, "Vzz_axis": "at 44° to its shortest bond (to Al)", "isotope": "27Al", "quadrupole_coupling_size_MHz": 3.22, "highest_NQR_line_MHz": 0.915}, "P": {"Vzz_1e21_V_per_m2": 1.46, "asymmetry": 0.28}}}, "structure": {"cell": {"a": 12.103, "b": 4.152, "c": 8.711, "beta": 123.58}, "sites": [["Y", "4i", 0.0884, 0, 0.3667], ["Y", "4i", 0.3261, 0, 0.9178], ["Al", "4i", 0.3786, 0, 0.3431], ["P", "2a", 0, 0, 0]], "relaxed_in": "r²SCAN", "starting_structure": "a calculated one from the Alexandria database"}, "ground_state": {"method": "r²SCAN", "program": "dft", "energy_above_hull_meV_per_atom": 66, "magnetic_order": "ferromagnetic", "kind_of_order_is_decided_in_this_method": false}, "notes_on_the_results": {"notes": ["At Al, a coarser mesh of k-points changes the gradient by 11%.", "By Löwdin's projections, Al's p orbital along the axis of Vzz holds 0.93 electrons, and the two across it 0.86 each on average. These counts move charge from anions to cations, so they compare only between sites with like neighbours, and to about 0.03 electron. In our tests an imbalance of under 0.2 electron followed the gradient poorly.", "At Y1, Y2 and P, a coarser mesh of k-points may change the gradient by up to a quarter, or by 0.04 × 10²¹ V/m² where it is small.", "The remaining notes are on the crystal's structure and ground state.", "The magnetic order is undecided, since a rougher run with opposed spins, which are slight within the atomic spheres, ended near or below parallel spins and wasn't followed up. DFT often gives a metal weak moments that the real one lacks, so this one's may not be real."]}, "run_times": {"this_property": ["r²SCAN single point with electric field gradients, 2 runs (7 atoms, spin-polarised): 67 s (1,080 k-points) and 2.8 min (2,240 k-points) on 16 vCPUs (AMD EPYC).", "r²SCAN single point, 2 runs (7 atoms, 480 k-points, spin-polarised): 26 to 33 s each on 16 vCPUs (AMD EPYC).", "Together these used 78 vCPU-minutes."]}}